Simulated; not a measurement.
{"formula": "Mg2GaVO6", "space_group": "R3", "property": "second-order optical susceptibility", "method": {"name": "r²SCAN perturbation theory to third order, for the electrons at low frequency with the ions held", "program": "The DFT code, with our own scripts for the figures over directions", "known_error": "In our tests on 17 crystals with gaps over 1.5 eV in r²SCAN, a main entry was typically 15% from the one measured with infrared light and at worst 3 times it, in NaNO₂, and small entries were far rougher."}, "notes": ["The response has local fields but no excitons, and keeps r²SCAN's own gap, which is about 2.5 eV on its k-mesh, though a mesh can miss the band edges.", "d is half of χ⁽²⁾, in Voigt's notation with x along a and z along c. Symmetry, and Kleinman's at low frequency, gives the entries that aren't listed, and all change sign in the inverted crystal.", "A powder's d is Kurtz and Perry's root mean square over orientations, which ignores phase matching. The largest d is a size, without its sign.", "Miller's ratio is the powder's d over the cube of the mean linear susceptibility.", "The remaining notes are on the crystal's structure and ground state.", "In our tests on thirteen oxides of pentavalent V, the gap in r²SCAN was from 13% narrower than the measured one to 30% wider, and more often wider."], "structure": {"cell": {"a": 5.047, "c": 13.56}, "sites": [["Mg", "3a", 0, 0, 0], ["Mg", "3a", 0, 0, 0.4943], ["Ga", "3a", 0, 0, 0.7234], ["V", "3a", 0, 0, 0.21], ["O", "9b", 0.0047, 0.3748, 0.9326], ["O", "9b", 0.0438, 0.682, 0.77]], "relaxed_in": "r²SCAN", "starting_structure": "a calculated one from the Alexandria database"}, "values": {"powder_d_pm_per_V": 8.92, "largest_d_with_pump_and_harmonic_polarised_alike_pm_per_V": 12.3, "light_polarised_for_that_d": "at θ = 59° from z and φ = −29° from x", "d_pm_per_V": {"d31": -8.62, "d22": -3.95, "d33": -0.29, "d11": -0.28}, "refractive_indices_for_light_polarised": {"across c": 2.203, "along c": 2.13}, "miller_ratio_pm_per_V": 0.17}, "ground_state": {"method": "r²SCAN", "program": "dft", "energy_above_hull_meV_per_atom": 101, "magnetic_order": "none"}, "run_times": {"this_property": ["r²SCAN DFPT Raman tensors and χ⁽²⁾ with their ground state (10 atoms, 5×5×5 k-mesh, further k-points of its own for the field's response): 56 s on 16 vCPUs (Intel Xeon)."]}}